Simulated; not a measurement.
{"formula": "Cs2(SH)Cl", "space_group": "P4/nmm", "property": "refractive index and optical absorption", "method": {"name": "r²SCAN+rVV10 by independent particles, moved to HSE06's gap, without excitons, local fields, phonons or spin–orbit coupling", "program": "dft", "known_error": "In our tests on 54 crystals with direct gaps over 1.2 eV, it missed the refractive index measured below the gap by 3% on average, while Abbe numbers were about a quarter too high, and absorption near the edge was often only half the measured."}, "notes": ["The remaining notes are on the crystal's structure and ground state.", "The gap in r²SCAN+rVV10 is typically 20 to 30% too narrow, by our tests."], "caution": "The crystal's structure or ground state is in some doubt; see the notes after the results.", "structure": {"origin_choice": 2, "cell": {"a": 6.068, "c": 7.879}, "sites": [["Cs", "2a", 0.75, 0.25, 0], ["Cs", "2b", 0.75, 0.25, 0.5], ["H", "2c", 0.25, 0.25, 0.0822], ["S", "2c", 0.25, 0.25, 0.2533], ["Cl", "2c", 0.25, 0.25, 0.7531]], "relaxed_in": "r²SCAN+rVV10", "starting_structure": "a calculated one from the Alexandria database"}, "values": {"refractive_index_at_long_wavelengths": 1.75, "electronic_permittivity": 3.07, "refractive_index_at_589_nm": 1.78, "refractive_index_at_589_nm_by_polarisation": {"across c": 1.77, "along c": 1.8}, "birefringence_at_long_wavelengths": 0.034, "birefringence_at_589_nm": 0.035, "abbe_number": 37, "onset_of_direct_absorption_at_1_per_μm_eV": 5.5, "onset_above_band_gap_eV": 0.5, "onset_of_direct_absorption_at_10_per_μm_eV": 6.11, "direct_absorption_at_589_nm_per_μm": 0, "efficiency_of_an_ideal_solar_cell_0.5_μm_thick_by_direct_absorption_percent": 0.0}, "ground_state": {"method": "r²SCAN+rVV10", "program": "dft", "energy_above_hull_meV_per_atom": 13, "magnetic_order": "none"}, "notes_on_the_results": {"notes": ["Every transition is moved up by 0.78 eV, which makes the least direct gap 5.00 eV, as in HSE06. That is also its band gap.", "The transition across r²SCAN+rVV10's least direct gap, at Γ, is forbidden or nearly so: its Kane energy 2|p|²/m is under 0.01 eV. The first transition at that point whose mean Kane energy is 1 eV or more lies 0.47 eV higher.", "Direct absorption that is under 1 per μm, but can still matter in a thick piece, begins at the least direct gap of 5.00 eV.", "Some polarisation reaches 1 per μm at 5.48 eV, and at 5.99 eV all of them do, a spread of 0.51 eV. By axis, it is first reached at 5.48 eV across c and 5.99 eV along c.", "Up to 12 eV, the mean ε₂, smoothed by 0.1 eV, has peaks of 4.4 at 7.5 eV, 4.0 at 8.5 eV and 3.2 at 10.0 eV.", "The onsets share the error of HSE06's gap. In our tests on crystals other than halides to which it gave 4 to 6 eV, HSE06 missed 14 measured band gaps by 0.4 eV on average, nearly always too narrow, and 28 edges of absorption by as much, either way.", "The remaining notes are on the crystal's structure and ground state.", "The crystal's relaxation moved far from the starting structure.", "The crystal's relaxation began in space group P2_1/m with 10 atoms in the primitive cell, and ended within 0.03 Å of the higher symmetry of space group P4/nmm."]}, "run_times": {"this_property": ["HSE06 single point with band energies (10 atoms, 3×3×3 k-mesh, bands at 7 k-points): 17 s on 16 vCPUs (Intel Xeon).", "r²SCAN+rVV10 single point with independent-particle optics (10 atoms, 72 k-points, 36-point k-mesh for the optics, 84 bands, k·p interpolation between the k-points): 21 s on 4 vCPUs (AMD EPYC).", "r²SCAN+rVV10 single point with independent-particle optics (10 atoms, 72 k-points, 1 k-point for the optics, 26 empty bands): 54 s on 4 vCPUs (Intel Xeon).", "Together these used 9.5 vCPU-minutes."]}}